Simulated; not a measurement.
{"formula": "Zn3In2Te6", "space_group": "R3", "property": "Seebeck coefficient against doping and temperature", "of": {"carriers": "electrons"}, "method": {"name": "Boltzmann equation at a constant relaxation time, on r²SCAN's bands with spin–orbit coupling and without rVV10", "program": "The DFT code and BoltzTraP2 26.3.1", "known_error": "In our tests on 18 doped crystals with gaps under 1 eV in r²SCAN, it missed 76 measured coefficients by 24 μV/K in the median, and nine in ten by under 100."}, "notes": ["BoltzTraP2 interpolated the bands from 119 k-points that symmetry leaves distinct, and misses further points near the edges by about 1 meV.", "Each mass is that of one parabolic band with as many electrons and the same conductivity or Seebeck coefficient.", "The values without an axis are for grains of all orientations side by side.", "While one sign of carrier conducts, the coefficient depends on how the relaxation time changes with energy, and not on its length. The second set of values has scattering in proportion to the density of states, which in doped crystals missed measurements by more, nearly always falling short, and sometimes had the wrong sign.", "Doping only moves the Fermi level in the static crystal's bands, which is crude at 10²¹ per cm³. Phonon drag and polarons are left out, and whether the crystal can be so doped or so heated isn't calculated.", "The remaining notes are on the crystal's structure and ground state.", "The gap in r²SCAN+rVV10 is typically 20 to 30% too narrow, by our tests.", "With spin–orbit coupling a gap in r²SCAN+rVV10 is usually too narrow, so it needn't be nearer the real one than the gap without."], "values": {"net_doping_per_cm3": [1e+18, 1e+19, 1e+20, 1e+21], "seebeck_coefficient_microvolt_per_K": {"300 K": [-256, -101, -86, -54], "600 K": [-389, -220, -161, -88], "900 K": [-531, -353, -226, -111]}, "seebeck_coefficient_with_scattering_by_density_of_states_microvolt_per_K": {"300 K": [-197, -51, 56, -21], "600 K": [-293, -115, 12, -3], "900 K": [-382, -193, -38, 8]}, "seebeck_coefficient_by_axis_microvolt_per_K": {"a": {"300 K": [-259, -103, -89, -57], "600 K": [-395, -227, -168, -91], "900 K": [-542, -362, -233, -114]}, "c": {"300 K": [-247, -91, -73, -27], "600 K": [-366, -195, -126, -59], "900 K": [-481, -309, -182, -88]}}, "conductivity_over_relaxation_time_1e18_per_ohm_m_s": {"300 K": [0.17, 1.5, 8.5, 48], "600 K": [0.13, 1.2, 7.4, 44], "900 K": [0.085, 0.79, 6.1, 40]}, "conductivity_over_relaxation_time_by_axis_1e18_per_ohm_m_s": {"a": {"300 K": [0.19, 1.7, 11, 64], "600 K": [0.15, 1.4, 9.3, 59], "900 K": [0.1, 0.99, 7.9, 54]}, "c": {"300 K": [0.11, 0.91, 4.3, 16], "600 K": [0.079, 0.67, 3.5, 14], "900 K": [0.044, 0.4, 2.7, 13]}}, "undoped_seebeck_coefficient_microvolt_per_K": {"600 K": -458, "900 K": -255}, "undoped_seebeck_coefficient_with_scattering_by_density_of_states_microvolt_per_K": {"600 K": -798, "900 K": -519}, "undoped_seebeck_coefficient_by_axis_microvolt_per_K": {"a": {"600 K": -538, "900 K": -345}, "c": {"600 K": -207, "900 K": 43}}, "undoped_conductivity_over_relaxation_time_1e18_per_ohm_m_s": {"600 K": 0.00027, "900 K": 0.011}, "undoped_conductivity_over_relaxation_time_by_axis_1e18_per_ohm_m_s": {"a": {"600 K": 0.00031, "900 K": 0.013}, "c": {"600 K": 0.0002, "900 K": 0.008}}, "undoped_carriers_of_each_sign_per_cm3": {"600 K": 1600000000000000.0, "900 K": 9.4e+16}, "fermi_level_above_the_conduction_band_bottom_eV": {"300 K": [-0.01, 0.09, 0.28, 0.43], "600 K": [-0.09, 0.05, 0.22, 0.42], "900 K": [-0.23, -0.05, 0.15, 0.4]}, "conductivity_mass_in_electron_masses": {"300 K": [0.17, 0.19, 0.33, 0.59], "600 K": [0.22, 0.24, 0.38, 0.64], "900 K": [0.34, 0.35, 0.46, 0.7]}, "seebeck_mass_in_electron_masses": {"300 K": [0.15, 0.17, 0.65, 1.8], "600 K": [0.22, 0.27, 0.73, 1.5], "900 K": [0.47, 0.52, 0.86, 1.4]}, "highest_power_factor_over_relaxation_time_1e10_W_per_m_K2_s": {"300 K": 17, "600 K": 39, "900 K": 54}, "doping_at_that_power_factor_per_cm3": {"300 K": 5e+20, "600 K": 6e+20, "900 K": 6e+20}, "seebeck_coefficient_at_that_power_factor_microvolt_per_K": {"300 K": -79, "600 K": -118, "900 K": -144}, "with_a_coefficient_of_at_least_100_microvolt_per_K": {"highest_power_factor_over_relaxation_time_1e10_W_per_m_K2_s": {"300 K": 1.5}, "doping_at_that_power_factor_per_cm3": {"300 K": 6e+18}, "seebeck_coefficient_at_that_power_factor_microvolt_per_K": {"300 K": -125}}, "gap_of_these_bands_eV": 0.97}, "structure": {"cell": {"a": 7.488, "c": 21.419}, "sites": [["Zn", "9b", 0.0026, 0.3141, 0], ["In", "3a", 0, 0, 0.1635], ["In", "3a", 0, 0, 0.4965], ["Te", "3a", 0, 0, 0.2959], ["Te", "3a", 0, 0, 0.6279], ["Te", "3a", 0, 0, 0.949], ["Te", "9b", 0.0006, 0.296, 0.7892]], "relaxed_in": "r²SCAN+rVV10", "starting_structure": "a calculated one, made by putting other elements into a structure from the Materials Project or the Crystallography Open Database and relaxing it with the learned potential PET-OMat"}, "ground_state": {"method": "r²SCAN+rVV10", "program": "dft", "energy_above_hull_meV_per_atom": 19, "magnetic_order": "none"}, "notes_on_the_results": {"notes": ["The bands have a gap of 0.97 eV, against a gap of 1.24 eV without spin–orbit coupling.", "Within 0.3 eV of their bottom, the conduction bands have minima at Γ (one valley) and at a point near k = (0.42, 0.15, 0.07) (6 valleys, in one spin–orbit branch, 0.28 eV higher). Here k is in the reciprocal axes of the conventional cell. Valleys with a barrier of under 15 meV between them count as one. Where the coupling parts the spins, a valley that is named for a point may lie beside it.", "The undoped values hang on the gap, and the coefficient above all on the assumption that electrons and holes have the same relaxation time. At 600 and 900 K they hold only for a perfect crystal, since a real one's defects can outnumber so few carriers. At 300 K the gap is too wide for the sums to give them.", "The highest power factor is sought among the dopings of 10¹⁷ to 10²¹ per cm³ that give the coefficient the carriers' own sign, and leave the Fermi level within 0.5 eV of the gap. At 300 K its coefficient is under 100 μV/K in size, so the carriers' own conduction of heat would leave a poor thermoelectric."]}, "run_times": {"this_property": ["r²SCAN single point, 2 runs (11 atoms): 9 s (3×3×3 k-mesh) and 26 s (5×5×5 k-mesh) on 4 vCPUs (AMD EPYC).", "r²SCAN single point with band energies, 2 runs (11 atoms, 3×3×3 k-mesh): 11 s (bands at 3 k-points) and 29 s (bands at 50 k-points) on 4 vCPUs (AMD EPYC).", "r²SCAN+SOC single point with band energies, 4 runs (11 atoms, 3×3×3 k-mesh): from 10 s (bands at 3 k-points) to 51 s (bands at 112 k-points) on 16 vCPUs, summing to 2.0 min.", "BoltzTraP2, band interpolation and Boltzmann transport (11 atoms, 14 bands, 119 irreducible k-points): 11 s on 4 vCPUs (Intel Xeon).", "BoltzTraP2, band interpolation and search for valleys (11 atoms, 14 bands, 119 irreducible k-points): 7 s on 4 vCPUs (Intel Xeon).", "Together these used 39 vCPU-minutes."]}}